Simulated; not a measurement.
{"formula": "LaMgPH2", "space_group": "P4mm", "property": "band gap", "method": {"name": "HSE06, without phonons or spin–orbit coupling, but for the values that name the coupling", "program": "dft", "known_error": "In our tests on 150 semiconductors to which it gave 1 to 4 eV, HSE06 missed the measured gap by 0.3 eV on average, and was up to about 1 eV too narrow in ionic ones."}, "notes": ["HSE06's band edges were sought on its k-mesh, at points where the ground state's bands lie at or near their edges, and where its own levels pointed to a narrower gap. So a place that symmetry doesn't fix is usually taken from those bands, and is only rough.", "In our tests on 16 gaps under 4 eV, HSE06 with the coupling was 0.2 eV narrower than measured on average, and it can be 1 eV narrower in an ionic crystal.", "Coordinates of k are in the reciprocal axes of the conventional cell."], "structure": {"cell": {"a": 4.027, "c": 5.356}, "sites": [["La", "1a", 0, 0, 0], ["Mg", "1b", 0.5, 0.5, 0.3844], ["P", "1b", 0.5, 0.5, 0.8561], ["H", "2c", 0.5, 0, 0.3025]], "relaxed_in": "r²SCAN", "starting_structure": "a calculated one from the Alexandria database"}, "values": {"band_gap_eV": 1.69, "gap_type": "indirect", "valence_top_at": "Γ", "conduction_bottom_at": "near k = (0.5, 0.14, 0)", "least_direct_gap_eV": 1.9, "least_direct_gap_at": "Z", "band_gap_with_spin_orbit_eV": 1.62}, "ground_state": {"method": "r²SCAN", "program": "dft", "energy_above_hull_meV_per_atom": 74, "band_gap_eV": 1.34, "magnetic_order": "none"}, "notes_on_the_results": {"notes": ["The gap with spin–orbit coupling is HSE06's, less the 0.07 eV that the coupling takes from the gap in r²SCAN on this structure."]}, "run_times": {"this_property": ["HSE06 single point with band energies (5 atoms, 245 k-points, bands at 6 k-points): 15 s on 16 vCPUs (Intel Xeon).", "r²SCAN+SOC single point with band energies (5 atoms, 96 k-points, with a search for the band edges over many further k-points): 10 s on 16 vCPUs (Intel Xeon).", "Together these used 6.7 vCPU-minutes.", "Of these, the runs added for a study of the band edges with spin–orbit coupling (methods run: r²SCAN+SOC) used 2.7 vCPU-minutes.", "A calculation may also rest on runs that weren't added for it."]}}